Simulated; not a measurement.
{"formula": "LiIO3", "space_group": "P6_3", "property": "elastic stiffness", "method": {"name": "r²SCAN, from the stresses under strains of about 1% with the atoms relaxed, at 0 K", "program": "dft", "known_error": "In our tests of r²SCAN on semiconductors and insulators without moments, the bulk modulus was typically 6% from the measured one (167 crystals), and the shear modulus 4%, mostly too high (57)."}, "notes": ["The constants are the independent ones, in Voigt's notation, with x along a and y in the plane of a and b.", "The first three moduli are a polycrystal's, as Hill's means of Reuss's and Voigt's bounds, and they give the sound speeds and the Debye temperature. The hydrostatic bulk modulus is a single crystal's, in the limit of zero pressure. The minimum conductivity is Cahill's estimate of what vibrations alone would carry in the same solid fully disordered, at high temperature, and isn't the crystal's.", "An elastically stable crystal can still have unstable vibrations.", "The values leave out spin–orbit coupling.", "The remaining notes are on the crystal's structure and ground state.", "The gap in r²SCAN is typically 20 to 30% too narrow, by our tests."], "values": {"bulk_modulus_GPa": 36.2, "shear_modulus_GPa": 23.8, "young_modulus_GPa": 58.6, "poisson_ratio": 0.23, "elastically_stable": true, "elastic_constants_GPa": {"C11": 89.7, "C12": 34.4, "C13": 9.5, "C33": 56.7, "C44": 17.7}, "density_g_per_cm3": 4.52, "hydrostatic_bulk_modulus_GPa": 34.3, "bulk_modulus_bounds_GPa": [34.3, 38.1], "shear_modulus_bounds_GPa": [22.9, 24.8], "universal_anisotropy_index": 0.53, "bulk_over_shear_modulus": 1.52, "young_moduli_along_x_y_z_GPa": [75.9, 75.9, 55.2], "linear_compressibilities_along_x_y_z_per_TPa": [6.88, 6.88, 15.3], "longitudinal_sound_speed_km_per_s": 3.88, "transverse_sound_speed_km_per_s": 2.3, "mean_sound_speed_km_per_s": 2.54, "debye_temperature_K": 319, "minimum_lattice_thermal_conductivity_W_per_m_K": 0.84}, "measured": ["The measured elastic constants are C₁₁ = 82.9 GPa and C₄₄ = 17.8 GPa, at room temperature, by ultrasonic pulse-echo overlap, on a single crystal (quoted by Yousefpour and Bhattacharya, arXiv:2612.09144, 2026).", "Crystals usually soften as they warm, so a modulus that is measured at room temperature tends to lie below the true one at 0 K.", "Measured: C11 81.24 GPa (hexagonal, single crystal, 298 K, constant electric field).", "Measured: C11 83 GPa (α, hexagonal, single crystal, 293 K, ultrasonic).", "Measured: C12 31.84 GPa (hexagonal, single crystal, 298 K, constant electric field).", "Measured: C12 39 GPa (α, hexagonal, single crystal, 293 K, ultrasonic).", "Measured: C13 9.25 GPa (hexagonal, single crystal, 298 K, constant electric field).", "Measured: C13 20.8 GPa (α, single crystal).", "Measured: C33 56.7 GPa (point group 6, single crystal).", "Measured: C33 55.9 GPa (α, single crystal).", "Measured: C44 17.83 GPa (hexagonal, single crystal, 298 K, constant electric field).", "Measured: C44 18 GPa (α, single crystal, constant electric field).", "Measured: Debye temperature 311.2 K (hexagonal, 298 K, from elastic constants, Hill average of measured adiabatic single-crystal elastic constants).", "Measured: Debye temperature 311.2 K (hexagonal, 298 K, from elastic constants, Hill average of single-crystal elastic constants).", "Measured: Poisson's ratio 0.23.", "Measured: Young's modulus 55 GPa.", "Measured: bulk modulus 33.5 GPa.", "Measured: bulk modulus 33.53 GPa (hexagonal, 293 K, adiabatic, Hill average from single-crystal elastic constants, ultrasonic pulse).", "Measured: density 4.5 g/cm³ (α, hexagonal, 293 K).", "Measured: density 4.49 g/cm³ (hexagonal, 298 K, X-ray density).", "Measured: density 4.502 g/cm³ (305 K).", "Measured: longitudinal speed of sound 3.864 km/s (hexagonal, 298 K, Hill average of measured adiabatic single-crystal elastic constants).", "Measured: shear modulus 22.53 GPa (hexagonal, 298 K, Hill average of measured adiabatic single-crystal elastic constants).", "Measured: shear modulus 22.53 GPa (hexagonal, 298 K, Hill average of single-crystal elastic constants).", "Measured: transverse speed of sound 2.24 km/s (hexagonal, 298 K, Hill average of single-crystal elastic constants).", "Measured: transverse speed of sound 2.205 km/s (hexagonal, 293 K, Hill average from single-crystal elastic constants, ultrasonic pulse)."], "structure": {"cell": {"a": 5.477, "c": 5.142}, "sites": [["Li", "2a", 0, 0, 0], ["I", "2b", "1/3", "2/3", 0.0716], ["O", "6c", 0.0956, 0.7551, 0.2376]], "relaxed_in": "r²SCAN", "starting_structure": "a measured one from the Crystallography Open Database"}, "ground_state": {"method": "r²SCAN", "program": "dft", "energy_above_hull_meV_per_atom": 0, "magnetic_order": "none"}, "run_times": {"this_property": ["r²SCAN relaxation in a fixed cell for the elastic constants, 3 runs (10 atoms, 162 k-points): from 13 s (1 step) to 19 s (4 steps) on 4 vCPUs (AMD EPYC), summing to 51 s.", "r²SCAN relaxation in a fixed cell for the elastic constants, 2 runs (10 atoms, 162 k-points, 5 steps): 16 to 18 s each on 16 vCPUs (AMD EPYC).", "Together these used 12 vCPU-minutes."]}}